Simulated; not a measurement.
{"formula": "La4Sb3Se", "space_group": "P2/c", "property": "relaxed structure and formation energy", "method": {"name": "r²SCAN+rVV10", "program": "dft"}, "notes": ["A learned potential took the relaxation's first steps, and DFT finished it. No distortion of lower symmetry was looked for, except any that an order of spins or orbitals brings, so the crystal may be unstable against one.", "The values with spin–orbit coupling rest on a further run, with no atom moved. All the others leave it out.", "The hull is built from a list of measured and predicted phases of these elements, in the same method. Most of those were relaxed by a learned potential and then loosely by DFT, which in a few left the potential's cell as it was.", "The states at the Fermi level are averaged over about 0.1 eV.", "A label such as La1 counts that element's sites, in the structure's order.", "The formation energy is relative to double hcp La, rhombohedral Sb and trigonal Se.", "Our list of phases has no other structure of this formula, so none was compared."], "values": {"formation_energy_eV_per_atom": -1.719, "energy_above_hull_meV_per_atom": 2, "cohesive_energy_eV_per_atom": 5.22, "band_gap_eV": 0.0, "states_at_fermi_level_per_eV_per_atom": 0.31, "unenhanced_sommerfeld_coefficient_mJ_per_K2_per_mol_of_atoms": 0.73, "density_g_per_cm3": 6.26, "volume_Å3_per_atom": 33.14, "magnetic_order": "none", "formation_energy_with_spin_orbit_eV_per_atom": -1.722, "band_gap_with_spin_orbit_eV": 0.0, "states_at_fermi_level_with_spin_orbit_per_eV_per_atom": 0.31, "dimensions_of_bonding": 3, "is_polar": false, "nearest_neighbours_Å": {"La–Se": 3.17, "La–Sb": 3.2}, "neighbours": {"La1": "1 Se at 3.19 Å and 5 Sb at 3.20 to 3.25 Å", "La2": "2 Se at 3.17 and 3.18 Å and 4 Sb at 3.20 to 3.25 Å", "Sb1": "6 La (2 at 3.20, 2 at 3.23 and 2 at 3.25 Å) [octahedron]", "Sb2": "6 La (2 at 3.20, 2 at 3.22 and 2 at 3.25 Å) [octahedron]", "Sb3": "6 La (2 at 3.21, 2 at 3.22 and 2 at 3.23 Å) [octahedron]", "Se": "6 La (2 at 3.17, 2 at 3.18 and 2 at 3.19 Å) [SeLa₆ octahedron]"}, "lowest_mixture_of_other_formulas": [{"formula": "La3Sb2Se", "space_group": "Fddd", "share_of_atoms": 0.5, "formation_energy_eV_per_atom": -1.783, "structure_is_from": "Alexandria"}, {"formula": "La6Sb5Se", "space_group": "C2/m", "share_of_atoms": 0.5, "formation_energy_eV_per_atom": -1.66, "structure_is_from": "Alexandria"}], "energy_above_that_mixture_meV_per_atom": 2}, "structure": {"cell": {"a": 7.86, "b": 9.09, "c": 7.871, "beta": 109.43}, "sites": [["La", "4g", 0.2517, 0.1276, 0.003], ["La", "4g", 0.2547, 0.3777, 0.4992], ["Sb", "2e", 0, 0.1264, 0.25], ["Sb", "2e", 0, 0.6238, 0.25], ["Sb", "2f", 0.5, 0.8733, 0.25], ["Se", "2f", 0.5, 0.377, 0.25]], "relaxed_in": "r²SCAN+rVV10", "before_relaxation": {"source": "a calculated one from the Alexandria database", "space_group": "P2/c", "cell": {"a": 7.879, "b": 9.115, "c": 7.888, "beta": 109.51}, "sites": [["La", "4g", 0.2521, 0.1276, 0.0033], ["La", "4g", 0.2548, 0.3778, 0.4991], ["Sb", "2e", 0, 0.1263, 0.25], ["Sb", "2e", 0, 0.6242, 0.25], ["Sb", "2f", 0.5, 0.8732, 0.25], ["Se", "2f", 0.5, 0.377, 0.25]]}}, "notes_on_the_results": {"notes": ["The relaxed crystal is itself among the listed phases, one from Alexandria.", "No lower state came from starting with parallel spins."], "on_the_method": {"known_error": "On compounds with a large volume per atom in our tests, it missed measured formation enthalpies by 0.06 eV per atom and volumes by 1.7% on average. Its competing phases and elements may have used any of our builds. Put on one zero, their energies agreed within 0.13 meV per atom in nine of ten, but about one magnetic run in fifty ended in another state."}}, "run_times": {"relaxation_and_ground_state": ["The learned potential PET-MAD, first guess at the structure, which DFT may not use (16 atoms): 14 s on 4 vCPUs (AMD EPYC).", "r²SCAN+rVV10 single point (16 atoms, 16 k-points, spin-polarised): 34 s on 4 vCPUs (AMD EPYC).", "r²SCAN+rVV10 single point, 4 runs (16 atoms): from 10 s (60 k-points, light settings) to 26 s (192 k-points) on 16 vCPUs (AMD EPYC), summing to 68 s.", "r²SCAN+rVV10 relaxation (16 atoms, 72 k-points, 4 steps): 23 s on 16 vCPUs (AMD EPYC).", "r²SCAN+rVV10 single point with band energies (16 atoms, 90 k-points, bands at 162 k-points): 56 s on 16 vCPUs (AMD EPYC).", "r²SCAN+rVV10 single point with density of states (16 atoms, 40 k-points, 320-point k-mesh for the density of states): 21 s on 16 vCPUs (AMD EPYC).", "r²SCAN+rVV10+SOC single point with density of states (16 atoms, 40 k-points, 320-point k-mesh for the density of states): 99 s on 16 vCPUs (AMD EPYC).", "Together these used 74 vCPU-minutes."]}}